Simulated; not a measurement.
{"formula": "MgRh5", "space_group": "Cm", "property": "magnetic ground state among collinear orders", "method": {"name": "r²SCAN", "program": "dft", "known_error": "On metals with no moment on V to Ni or in an f shell in our tests, it told rightly whether a magnet has a net moment or is an antiferromagnet in 4 of 7, gave moments to 7 of 18 that have no magnetic order, and made weak magnets' moments several times too large. Its competing phases and elements may have used any of our builds. Put on one zero, their energies agreed within 0.13 meV per atom in nine of ten, but about one magnetic run in fifty ended in another state."}, "notes": ["The moments are spins alone, and a site's is that within a sphere whose radius is about 0.4 of its atom's shortest bond.", "A label such as Rh1 counts that element's sites, in the structure's order.", "The polarisation is averaged over about 0.1 eV."], "caution": "Some of these results are doubtful; see the notes after them.", "values": {"magnetic_order": "ferromagnetic", "kind_of_order_is_decided_in_this_method": false, "net_moment_μB_per_formula_unit": 0.63, "magnetisation_T": 0.087, "site_moments_μB": {"Rh1": 0.07, "Rh2": 0.25, "Rh3": 0.1, "Rh4": 0.11, "Rh5": 0.12}, "spin_polarisation_at_fermi_level_percent": 5, "list_of_orders": [{"order": "parallel spins", "energy_meV_per_magnetic_atom": 0}, {"order": "spins opposed in all of the Rh2–Rh5 pairs at 3.87 Å and none of the Rh2–Rh2 pairs at 6.53 Å", "energy_meV_per_magnetic_atom": 1.0}, {"order": "spins opposed in all of the Rh2–Rh2 pairs at 6.53 Å", "energy_meV_per_magnetic_atom": 1.9}]}, "structure": {"cell": {"a": 9.786, "b": 2.728, "c": 6.528, "beta": 104.54}, "sites": [["Mg", "2a", 0, 0, 0], ["Rh", "2a", 0.0533, 0, 0.6098], ["Rh", "2a", 0.328, 0, 0.6659], ["Rh", "2a", 0.3808, 0, 0.2823], ["Rh", "2a", 0.6605, 0, 0.3331], ["Rh", "2a", 0.726, 0, 0.9498]], "relaxed_in": "r²SCAN", "starting_structure": "a calculated one from the Materials Project"}, "ground_state": {"method": "r²SCAN", "program": "dft", "energy_above_hull_meV_per_atom": 67}, "notes_on_the_results": {"notes": ["By their coarse meshes of k-points, the list's energies can be several meV off.", "The magnetic order is undecided, since the lowest states are too close to rank with confidence. One of them has opposed spins and no net moment, and the values are for another. DFT often gives a metal weak moments that the real one lacks, so this one's may not be real.", "This is the lowest state found from seven collinear starts. The list's distances and energies, per magnetic atom, are from rougher runs with fewer k-points, on the structure relaxed from parallel spins. With the two compared states relaxed and with the full k-points, the best other state lies 0.4 meV per magnetic atom higher. The list leaves out the state without moments, which lies at +3.0. The atoms that count as magnetic here are 1/5 of the Rh."]}}